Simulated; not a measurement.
{"formula": "C12H14CaN8", "space_group": "P2_1/c", "property": "Bader charges", "method": {"name": "r²SCAN+rVV10, with Bader's analysis of the density", "program": "our DFT code", "known_error": "In our tests on over 100 crystals, our DFT code's and VASP's mean charges of an element differed by 0.01 e in the median, and by about 0.3 e at most, in perchlorates, where our DFT code's match a calculation with all the electrons."}, "notes": ["Sites are numbered by element in the order of the structure's list, and are given only where an element's atoms differ by 0.05 e or more.", "A Bader charge is not an oxidation state: in a salt it's usually smaller, and in an alloy it also counts how the atoms share the space.", "Our own script averages the atoms' charges, and gives any maximum of the density on a bond between two like atoms of a non-metal or metalloid to those atoms.", "The remaining notes are on the crystal's structure and ground state.", "The gap in r²SCAN+rVV10 is typically 20 to 30% too narrow, by our tests."], "structure": {"cell": {"a": 8.862, "b": 8.554, "c": 10.191, "beta": 114.61}, "sites": [["Ca", "2a", 0, 0, 0], ["C", "4e", 0.0912, 0.2216, 0.7619], ["C", "4e", 0.1972, 0.0658, 0.3729], ["C", "4e", 0.2081, 0.1784, 0.4734], ["C", "4e", 0.2797, 0.6949, 0.1713], ["C", "4e", 0.3627, 0.6623, 0.5402], ["C", "4e", 0.4308, 0.6371, 0.1881], ["N", "4e", 0.1222, 0.1301, 0.2374], ["N", "4e", 0.14, 0.1849, 0.9019], ["N", "4e", 0.2387, 0.6791, 0.5791], ["N", "4e", 0.4815, 0.7297, 0.1044], ["H", "4e", 0.032, 0.1384, 0.6758], ["H", "4e", 0.1968, 0.654, 0.2171], ["H", "4e", 0.2385, 0.5544, 0.889], ["H", "4e", 0.2581, 0.1704, 0.5895], ["H", "4e", 0.3696, 0.574, 0.4674], ["H", "4e", 0.4154, 0.2101, 0.4143], ["H", "4e", 0.5057, 0.5407, 0.249]], "relaxed_in": "r²SCAN+rVV10", "starting_structure": "a measured one from the Crystallography Open Database"}, "values": {"mean_charges_e": {"Ca": 1.63, "C": 0.59, "N": -1.34, "H": 0.15}, "charges_of_unlike_sites_e": {"C1": 1.0, "C2": 0.35, "C3": 0.34, "C4": 0.43, "C5": 1.06, "C6": 0.36, "H1": 0.08, "H2": 0.09, "H3": 0.06, "H4": 0.07, "H5": 0.11, "H6": 0.5, "H7": 0.11}, "mean_basin_volumes_Å3": {"Ca": 12.6, "C": 10.4, "N": 15.7, "H": 6.1}}, "ground_state": {"method": "r²SCAN+rVV10", "program": "our DFT code", "energy_above_hull_meV_per_atom": 163, "magnetic_order": "none"}, "run_times": {"this_property": ["Our DFT code, r²SCAN+rVV10 single point with Bader charges (70 atoms, 60 k-points): 36 s on 16 vCPUs (AMD EPYC)."]}}